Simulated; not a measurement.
{"formula": "GeSb4Te7", "space_group": "P-3m1", "property": "Seebeck coefficient against doping and temperature", "of": {"carriers": "holes"}, "method": {"name": "Boltzmann equation at a constant relaxation time, on HSE06's bands with spin–orbit coupling, as our own script fitted them to its levels and r²SCAN's", "program": "The DFT code and BoltzTraP2 26.3.1", "known_error": "In our tests on five undoped semimetals at 300 K, it had the wrong sign in two, and missed the measured coefficients by 8 to 79 μV/K, while it gave another, Fe₂VAl, a false gap of about 1 eV. In later tests with the DFT code on ScAs and WSi₂, whose bands overlap by over 1 eV, it had the right signs, and missed their small coefficients by up to 7 μV/K. In our tests on 16 doped crystals with gaps under 1 eV in r²SCAN, it missed 66 measured coefficients by 20 μV/K in the median, and nine in ten by under 70. Our checks add no k-points between the lines that a note describes, so a value can occasionally be off by several times what they show, above all where many bands cross near an edge, as in a supercell."}, "notes": ["The undoped values hang on the gap, and the coefficient above all on the assumption that electrons and holes have the same relaxation time.", "Each mass is that of one parabolic band with as many holes and the same conductivity or Seebeck coefficient. Those are of the holes alone, and count the undoped crystal's own among them.", "The values without an axis are for grains of all orientations side by side.", "While one sign of carrier conducts, the coefficient depends on how the relaxation time changes with energy, and not on its length. The second set of values has scattering in proportion to the density of states, which in doped crystals missed measurements by more, nearly always falling short, and sometimes had the wrong sign.", "The highest power factor is sought among the dopings of 10¹⁷ to 10²¹ per cm³ that give the coefficient the carriers' own sign, and leave the Fermi level within 0.5 eV of the gap.", "Doping only moves the Fermi level in the static crystal's bands, which is crude at 10²¹ per cm³. Phonon drag and polarons are left out, and whether the crystal can be so doped or so heated isn't calculated.", "The remaining notes are on the crystal's structure and ground state.", "Without spin–orbit coupling, a narrow gap in r²SCAN+rVV10 of a compound of Sb, Te, Hg or Tl can be too wide as well as too narrow.", "With spin–orbit coupling a gap in r²SCAN+rVV10 is usually too narrow, so it needn't be nearer the real one than the gap without."], "caution": "Some of these results are doubtful; see the notes after them.", "values": {"net_doping_per_cm3": [1e+18, 1e+19, 1e+20, 1e+21], "seebeck_coefficient_microvolt_per_K": {"300 K": [194, 110, 108, 10], "600 K": [111, 239, 160, 36], "900 K": [68, 165, 198, 67]}, "seebeck_coefficient_with_scattering_by_density_of_states_microvolt_per_K": {"300 K": [null, 6, 1, -26], "600 K": [54, 53, -3, -28], "900 K": [22, 38, 17, -23]}, "seebeck_coefficient_by_axis_microvolt_per_K": {"a": {"300 K": [194, 105, 100, 9], "600 K": [95, 223, 151, 35], "900 K": [46, 143, 189, 65]}, "c": {"300 K": [178, 270, 151, null], "600 K": [351, 391, 206, null], "900 K": [null, 322, 241, null]}}, "conductivity_over_relaxation_time_1e18_per_ohm_m_s": {"300 K": [0.32, 1.9, 13, 51], "600 K": [0.63, 1.6, 11, 50], "900 K": [1.9, 2.2, 9.2, 46]}, "conductivity_over_relaxation_time_by_axis_1e18_per_ohm_m_s": {"a": {"300 K": [0.46, 2.7, 17, 59], "600 K": [0.88, 2.2, 14, 58], "900 K": [2.5, 2.9, 11, 54]}, "c": {"300 K": [0.038, 0.16, 6.6, null], "600 K": [0.12, 0.44, 5.9, null], "900 K": [0.57, 0.8, 5.0, null]}}, "undoped_seebeck_coefficient_microvolt_per_K": {"300 K": 19, "600 K": 47, "900 K": 55}, "undoped_seebeck_coefficient_with_scattering_by_density_of_states_microvolt_per_K": {"300 K": null, "600 K": 37, "900 K": 20}, "undoped_seebeck_coefficient_by_axis_microvolt_per_K": {"a": {"300 K": 14, "600 K": 32, "900 K": 34}, "c": {"300 K": 150, "600 K": 294, "900 K": null}}, "undoped_conductivity_over_relaxation_time_1e18_per_ohm_m_s": {"300 K": 0.074, "600 K": 0.59, "900 K": 1.9}, "undoped_conductivity_over_relaxation_time_by_axis_1e18_per_ohm_m_s": {"a": {"300 K": 0.11, "600 K": 0.84, "900 K": 2.5}, "c": {"300 K": 0.0069, "600 K": 0.1, "900 K": 0.55}}, "undoped_carriers_of_each_sign_per_cm3": {"300 K": 1.1e+17, "600 K": 1.9e+18, "900 K": 9.2e+18}, "fermi_level_below_the_valence_band_top_eV": {"300 K": [0.02, 0.12, 0.25, 0.47], "600 K": [-0.03, 0.06, 0.21, 0.45], "900 K": [-0.05, -0.01, 0.16, 0.43]}, "conductivity_mass_in_electron_masses": {"300 K": [0.09, 0.15, 0.21, 0.56], "600 K": [0.16, 0.19, 0.25, 0.56], "900 K": [0.26, 0.26, 0.31, 0.61]}, "seebeck_mass_in_electron_masses": {"300 K": [0.098, 0.19, 0.85, null], "600 K": [0.28, 0.37, 0.73, 0.61], "900 K": [0.55, 0.57, 0.71, 0.77]}, "highest_power_factor_over_relaxation_time_1e10_W_per_m_K2_s": {"300 K": 16, "600 K": 30, "900 K": 40}, "doping_at_that_power_factor_per_cm3": {"300 K": 1e+20, "600 K": 1e+20, "900 K": 2e+20}, "seebeck_coefficient_at_that_power_factor_microvolt_per_K": {"300 K": 101, "600 K": 141, "900 K": 157}, "gap_of_these_bands_eV": 0.1}, "structure": {"cell": {"a": 4.27, "c": 24.055}, "sites": [["Ge", "1a", 0, 0, 0], ["Sb", "2d", "1/3", "2/3", 0.1528], ["Sb", "2d", "1/3", "2/3", 0.4176], ["Te", "1b", 0, 0, 0.5], ["Te", "2c", 0, 0, 0.2234], ["Te", "2d", "1/3", "2/3", 0.6533], ["Te", "2d", "1/3", "2/3", 0.9304]], "relaxed_in": "r²SCAN+rVV10", "starting_structure": "a calculated one from the Materials Project"}, "ground_state": {"method": "r²SCAN+rVV10", "program": "dft", "energy_above_hull_meV_per_atom": 2, "magnetic_order": "none"}, "notes_on_the_results": {"notes": ["The bands are r²SCAN's, corrected by a fit to HSE06's own levels at 46 k-points. Near the edges the fit misses a point that is left out of it by about 20 meV, on average.", "The bands have a gap of 0.10 eV, against a gap of 0.02 eV in r²SCAN with spin–orbit coupling. A narrow gap or an overlap can change much with the method, and these results with it. HSE06 was made self-consistent on a thin k-mesh, which can widen a narrow gap by about 0.05 eV.", "The sums count the calculated bands' states within 1.2 eV of the band edges, with BoltzTraP2's limit on the Fermi function's argument (fd._FD_XMAX) set to 60. For the second set, our script finds the mean squared velocity at each energy in bins of 0.005 meV, on up to eight randomly shifted k-meshes.", "BoltzTraP2 interpolated the bands from 651 k-points that symmetry leaves distinct, and misses further points near the edges by about 2 meV. The crystal's lattice planes lie up to 24.1 Å apart, so each k-point near a band edge was put on a line of 16 across the zone, at right angles to those planes. As a check, the sums were repeated with lines of half as many, and with a Fourier series that is smoother from one line to the next, and on a coarser mesh of the interpolated bands, each time with other random shifts. That changes the given tables of Seebeck coefficients and conductivities by 5% or less, with a coefficient's size taken as at least 86 μV/K and at most 500. Any that it changes by over 5%, or doesn't give, is null, as is an axis's coefficient wherever its conductivity is. So is any mass or power factor that rests on one, or itself changes by over 10%, or whose best doping isn't settled.", "The undoped crystal's own electrons and holes change the coefficient by 10 μV/K or more up to 10¹⁹ per cm³ at 600 K and up to 10¹⁹ at 900 K, and the second set's often at heavier doping and lower temperature too. Those values hang on the gap, and on giving electrons and holes the same relaxation time."]}, "run_times": {"this_property": ["r²SCAN single point, 2 runs (12 atoms): 7 s (27 k-points) and 13 s (144 k-points) on 4 vCPUs (AMD EPYC).", "r²SCAN single point with band energies, 2 runs (12 atoms, 144 k-points): 7 s (bands at 38 k-points) and 11 s (bands at 72 k-points) on 16 vCPUs (AMD EPYC).", "r²SCAN single point with band energies, 3 runs (12 atoms, 144 k-points): from 14 s (bands at 15 k-points) to 17 s (bands at 12 k-points) on 4 vCPUs (AMD EPYC), summing to 46 s.", "r²SCAN+SOC single point with band energies, 12 runs (12 atoms, 98 k-points): from 18 s (bands at 4 k-points) to 6.3 min (bands at 79 k-points) on 16 vCPUs, summing to 23 min.", "Gaussian-process model of a hybrid's correction to the bands, 4 runs: 1 to 2 s each on 4 vCPUs (AMD EPYC), summing to 6 s.", "HSE06+SOC single point with band energies, 7 runs (12 atoms, 16 k-points, bands at 6 k-points, light settings): 97 s to 1.9 min each on 32 vCPUs (AMD EPYC), summing to 12 min.", "BoltzTraP2, band interpolation and Boltzmann transport, 4 runs (12 atoms, 12 bands): from 37 s (331 irreducible k-points) to 76 s (651 irreducible k-points) on 4 vCPUs (AMD EPYC), summing to 4.0 min.", "Together these used 13 vCPU-hours."]}}